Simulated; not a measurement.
{"formula": "Na2AgUS4", "space_group": "P2/m", "property": "magnetic ground state among collinear orders", "method": {"name": "r²SCAN", "program": "dft", "known_error": "On compounds of Ce, Yb and the actinides in our tests, it told rightly whether a magnet has a net moment or is an antiferromagnet in 29 of 41, and gave moments to 30 of 43 that have no magnetic order. Its competing phases and elements may have used any of our builds. Put on one zero, their energies agreed within 0.13 meV per atom in nine of ten, but about one magnetic run in fifty ended in another state."}, "notes": ["The moments are spins alone, and a site's is that within a sphere whose radius is about 0.4 of its atom's shortest bond.", "A label such as S1 counts that element's sites, in the structure's order.", "The values with spin–orbit coupling rest on a further run, with no atom moved and the spins started along c. All the others leave it out. A small change in an actinide's spin doesn't show that the coupling matters little.", "A partly filled 5f shell has several states in r²SCAN, and a calculation can end in one that is up to 0.1 eV per atom above the lowest, with another gap and another ranking of the magnetic orders.", "The moments on uranium are the spins alone, without the orbital moment, which opposes the spin and is usually as large or larger. The real moments on uranium, and their order, may be quite different, or they may vanish.", "r²SCAN puts the filled 5f levels of uranium too high and the empty ones too low, so the real gap may be much wider than r²SCAN's.", "The ground state's two gaps alone don't show whether spin–orbit coupling has inverted the bands.", "With spin–orbit coupling a gap in r²SCAN is usually too narrow, unless the bands are inverted, so it needn't be nearer the real one than the gap without."], "caution": "Some of these results are doubtful; see the notes after them.", "values": {"magnetic_order": "antiferromagnetic", "kind_of_order_is_decided_in_this_method": true, "net_moment_μB_per_formula_unit": 0.0, "site_moments_μB": {"U": [1.19, -1.19], "S1": [0.06, -0.06]}, "with_spin_orbit": {"sizes_of_spin_moments_μB": {"U": 1.07}}, "without_it_on_the_same_k_points": {"sizes_of_spin_moments_μB": {"U": 1.19}}, "list_of_orders": [{"order": "the ground state's order (spins opposed in all of the U–U pairs at 4.04 Å, none at 6.50 Å and none at 6.98 Å)", "energy_meV_per_magnetic_atom": -2.5}, {"order": "spins opposed in all of the U–U pairs at 4.04 Å, none at 6.50 Å and all at 6.98 Å", "energy_meV_per_magnetic_atom": -1.8}, {"order": "spins opposed in all of the U–U pairs at 4.04 Å, all at 6.50 Å and none at 6.98 Å", "energy_meV_per_magnetic_atom": -1.5}, {"order": "spins opposed in all of the U–U pairs at 4.04 Å, all at 6.50 Å and all at 6.98 Å", "energy_meV_per_magnetic_atom": -0.5}, {"order": "parallel spins", "energy_meV_per_magnetic_atom": 0}]}, "structure": {"cell": {"a": 6.497, "b": 4.041, "c": 6.979, "beta": 107.93}, "sites": [["Na", "1a", 0, 0, 0], ["Na", "1e", 0.5, 0.5, 0], ["Ag", "1f", 0, 0.5, 0.5], ["U", "1g", 0.5, 0, 0.5], ["S", "2m", 0.2648, 0, 0.7316], ["S", "2n", 0.2681, 0.5, 0.2761]], "relaxed_in": "r²SCAN", "starting_structure": "a calculated one from the Alexandria database"}, "ground_state": {"method": "r²SCAN", "program": "dft", "energy_above_hull_meV_per_atom": 29}, "notes_on_the_results": {"notes": ["By their coarse meshes of k-points, the list's energies can be several meV off.", "Spins are opposed in all of the U–U pairs at 4.04 Å. The spins form alternating (010) layers, 4.0 Å apart.", "This is the lowest state found from nine collinear starts. The list's distances and energies, per U, are from rougher runs with fewer k-points, on the structure relaxed from parallel spins. With the full k-points, and relaxed only where that promised a gain, this state lies 2.5 meV per U below parallel spins. Relaxing this order promised next to no gain, so its structure is the one to which the parallel start relaxed. The list leaves out further states, from −0.4 up."]}}